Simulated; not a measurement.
{"formula": "Cu6ZnIn", "space_group": "P-6m2", "property": "relaxed structure and formation energy", "method": {"name": "r²SCAN", "program": "dft", "known_error": "On alloys and other crystals with few anions or none in our tests, it missed measured formation enthalpies by 0.05 eV per atom and volumes by 1.5% on average. Its competing phases and elements may have used any of our builds. Put on one zero, their energies agreed within 0.13 meV per atom in nine of ten, but about one magnetic run in fifty ended in another state."}, "notes": ["A learned potential took the relaxation's first steps, and DFT finished it. No distortion of lower symmetry was looked for, except any that an order of spins or orbitals brings, so the crystal may be unstable against one.", "The hull is built from a list of measured and predicted phases of these elements, in the same method. Most of those were relaxed by a learned potential and then loosely by DFT, which in a few left the potential's cell as it was.", "In our tests the cohesive energies of 22 transition metals missed by 0.4 eV per atom on average, and a compound carries its elements' errors in proportion.", "The states at the Fermi level are averaged over about 0.1 eV.", "A label such as Cu1 counts that element's sites, in the structure's order.", "The formation energy is relative to fcc Cu, hcp Zn and tetragonal In."], "structure": {"cell": {"a": 5.274, "c": 4.276}, "sites": [["Cu", "3j", 0.5082, 0.4918, 0], ["Cu", "3k", 0.832, 0.168, 0.5], ["Zn", "1a", 0, 0, 0], ["In", "1d", "1/3", "2/3", 0.5]], "relaxed_in": "r²SCAN", "before_relaxation": {"source": "a calculated one from the Open Quantum Materials Database", "space_group": "P-6m2", "cell": {"a": 5.313, "c": 4.326}, "sites": [["Cu", "3j", 0.5077, 0.4923, 0], ["Cu", "3k", 0.8318, 0.1682, 0.5], ["Zn", "1a", 0, 0, 0], ["In", "1d", "1/3", "2/3", 0.5]]}}, "values": {"formation_energy_eV_per_atom": -0.018, "energy_above_hull_meV_per_atom": 35, "cohesive_energy_eV_per_atom": 3.42, "band_gap_eV": 0.0, "states_at_fermi_level_per_eV_per_atom": 0.28, "unenhanced_sommerfeld_coefficient_mJ_per_K2_per_mol_of_atoms": 0.66, "density_g_per_cm3": 9.05, "volume_Å3_per_atom": 12.88, "magnetic_order": "none", "dimensions_of_bonding": 3, "is_polar": false, "nearest_neighbours_Å": {"Cu–Cu": 2.51, "Cu–Zn": 2.63, "Cu–In": 2.64}, "neighbours": {"Cu1": "8 Cu (2 at 2.51, 4 at 2.60 and 2 at 2.77 Å), 2 Zn at 2.64 Å and 2 In at 2.67 Å [anticuboctahedron]", "Cu2": "8 Cu (4 at 2.60, 2 at 2.62 and 2 at 2.66 Å), 2 Zn at 2.63 Å and 2 In at 2.64 Å [anticuboctahedron]", "Zn": "12 Cu (6 at 2.63 and 6 at 2.64 Å) [anticuboctahedron]", "In": "12 Cu (6 at 2.64 and 6 at 2.67 Å) [anticuboctahedron]"}, "shortest_distances_of_other_pairs_Å": {"Zn–In": 3.72}, "lowest_mixture_of_other_formulas": [{"formula": "Cu3Zn", "space_group": "Pm-3m", "share_of_atoms": 0.5, "formation_energy_eV_per_atom": -0.076, "structure_is_by_analogy": true}, {"formula": "Cu7In3", "space_group": "P-1", "share_of_atoms": 0.417, "formation_energy_eV_per_atom": -0.038, "structure_is_from": "the Materials Project"}, {"formula": "Cu", "share_of_atoms": 0.083}], "energy_above_that_mixture_meV_per_atom": 35}, "notes_on_the_results": {"notes": ["Another structure of this formula, one from Alexandria in space group Pmm2, lies 7 meV per atom below the crystal. That structure has a formation energy of −0.026 eV per atom and 12.9 Å³ per atom, and is listed with 8 atoms in its primitive cell. On its own mesh of k-points, that structure's gap is zero in r²SCAN.", "No lower state came from starting with parallel spins."]}, "run_times": {"relaxation_and_ground_state": ["The learned potential PET-MAD, first guess at the structure, which DFT may not use (8 atoms): 15 s on 4 vCPUs (AMD EPYC).", "r²SCAN single point, 5 runs (8 atoms): from 15 s (392 k-points, light settings) to 36 s (1,200 k-points) on 4 vCPUs (Intel Xeon), summing to 2.0 min.", "r²SCAN relaxation (8 atoms, 441 k-points, 5 steps): 29 s on 4 vCPUs (Intel Xeon).", "r²SCAN relaxation (8 atoms, 1,200 k-points, 5 steps): 16 s on 16 vCPUs (Intel Xeon).", "r²SCAN single point with band energies (8 atoms, 576 k-points, bands at 192 k-points): 52 s on 4 vCPUs (Intel Xeon).", "Together these used 19 vCPU-minutes."]}}